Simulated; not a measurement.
{"formula": "BiIn3Se6", "space_group": "P2_1/m", "property": "band gap under pressure", "method": {"name": "r²SCAN+rVV10, from cells of slightly less and more volume with the shape and atoms relaxed, at 0 K", "program": "dft", "known_error": "In our tests of r²SCAN on nine mostly stiff crystals without moments, the gap's dE/d ln V was on average 1.0 eV from the measured one and its dE/dP 7 meV per GPa, though a soft crystal's error per GPa can be many times that."}, "notes": ["The slopes leave out spin–orbit coupling, which can change them.", "The remaining notes are on the crystal's structure and ground state.", "Without spin–orbit coupling, the gap in r²SCAN+rVV10 of a compound of Pb, Bi or Po can be far wider than the real one, as it is in PbTe and Bi₂Te₃.", "With spin–orbit coupling a gap in r²SCAN+rVV10 is usually too narrow, so it needn't be nearer the real one than the gap without."], "caution": "The crystal's structure or ground state is in some doubt; see the notes after the results.", "values": {"gap_slope_with_pressure_meV_per_GPa": -71.8, "gap_slope_with_log_volume_eV": 2.01, "least_direct_gap_slope_with_log_volume_eV": 1.22, "hydrostatic_bulk_modulus_GPa": 28.0}, "structure": {"cell": {"a": 13.11, "b": 4.032, "c": 13.149, "beta": 129.74}, "sites": [["Bi", "2e", 0.094, 0.25, 0.1842], ["In", "2e", 0.2736, 0.25, 0.9852], ["In", "2e", 0.4843, 0.25, 0.6125], ["In", "2e", 0.8822, 0.25, 0.3496], ["Se", "2e", 0.0244, 0.25, 0.7631], ["Se", "2e", 0.1506, 0.25, 0.5423], ["Se", "2e", 0.4872, 0.25, 0.2368], ["Se", "2e", 0.6632, 0.25, 0.5798], ["Se", "2e", 0.6634, 0.25, 0.099], ["Se", "2e", 0.8465, 0.25, 0.9381]], "relaxed_in": "r²SCAN+rVV10", "starting_structure": "a calculated one from the Alexandria database"}, "ground_state": {"method": "r²SCAN+rVV10", "program": "dft", "energy_above_hull_meV_per_atom": 13, "band_gap_eV": 1.35, "band_gap_with_spin_orbit_eV": 1.13, "magnetic_order": "none"}, "notes_on_the_results": {"notes": ["With 2% less and more volume (steps of 0.02 in ln V), and the shape and atoms relaxed, the pressure changes by +0.62 and −0.50 GPa, which is a bulk modulus of 28.0 GPa. Each 1% of volume changes a by 0.73%, b by 0.18% and c by 0.30%, and the angles too.", "The r²SCAN+rVV10 gap changes by −42 meV when squeezed and by +38 meV when stretched, so dE/d ln V is 2.01 eV and dE/dP is −71.8 meV per GPa.", "The least direct gap changes by −26 meV when squeezed and by +22 meV when stretched, so its dE/d ln V is 1.22 eV and its dE/dP is −43.4 meV per GPa.", "The remaining notes are on the crystal's structure and ground state.", "The crystal's relaxation moved far from the starting structure.", "The crystal's strongest bonds, judged by their lengths, formed chains before its relaxation, and now form a three-dimensional network.", "The ground state's band edges weren't searched for again with spin–orbit coupling, so its gap with that may be too wide."]}, "run_times": {"this_property": ["r²SCAN+rVV10 relaxation in a fixed cell, 7 runs (20 atoms, 80 k-points): from 40 s (4 steps) to 76 s (7 steps) on 16 vCPUs (AMD EPYC), summing to 6.4 min.", "r²SCAN+rVV10 single point with band energies, 3 runs (20 atoms, 18 k-points): from 16 s (bands at 39 k-points) to 16 s (bands at 40 k-points) on 16 vCPUs (AMD EPYC), summing to 48 s.", "Together these used 1.9 vCPU-hours."]}}